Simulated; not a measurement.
{"material": "amorphous SiO₂/largely crystalline HfO₂ with an oxide layer of 75% Ga and 25% Sc", "family": "dipole layers between amorphous silica and largely crystalline hafnia", "design": {"dopant": "Sc", "codopant": "Ga", "share": 75}, "added_cations_1e14_per_cm2": {"Ga": 5.44, "Sc": 1.81}, "method": "Learned potentials made this structure. NEP89 quenched the two films, and PET-MAD relaxed them, and then, with every mass set to 25 u, melted the middle of the stack at 5000 K, held it at 3200 K for 4.5 ps, cooled it to 1400 K in 9 ps and then to 100 K, and relaxed it. r²SCAN at 500 eV (PAW, Γ point, dipole correction) then relaxed it for up to 12 steps, towards 0.12 eV/Å. Atoms tagged 0 stayed where the potentials put them, and those tagged 2 moved as one body. The undoped stacks' and crystalline oxides' values were calculated beforehand in the DFT code, with the same PAW files. A threshold shift is the vacuum step of a blank, which is the same stack with a layer of HfO₂, less this stack's.", "check_against_measurements": "This method missed its check: for six elements, differences between mean shifts were 0.32 V off, where 0.25 was allowed and predicting no change gives 0.44. That supports a large change's direction, and not its size. The other quantities are unchecked. No measured shift was compared for Ga. Measured with Sc alone, in other stacks: −0.05 V for a whole film of its oxide, with fixed charge taken out (Adachi et al., ECS Transactions 11(4), 157, 2007).", "limits": "There is no silicon channel, gate metal or fixed charge, and the layer was put at the interface by hand. The potentials have no explicit long-range electrostatics. PET-MAD's energies favour large dipoles more than r²SCAN's do, so it probably exaggerates differences between layers. The slab's free faces can set its gap. The melt's height is fixed by an assumed volume for each oxide, which the added thickness mostly repeats.", "note": "This is one small glass. Its step scatters from glass to glass by 0.6 to 1.2 V, depending on the layer, so only the mean of many is a prediction. A state's shares are as the DFT code divides it among the atoms, and another division would give other shares.", "zero_of_the_shifts": "The blank only adds HfO₂ to HfO₂, which should shift nothing, yet its vacuum step lies 0.26 ± 0.05 V from that of the stack with no layer, for an unknown cause. So the zero of these shifts is unsure by about that much, and those from the blank were mostly more negative than the measured ones.", "threshold_shift_of_all_cells_V": {"mean": 0.043, "standard_error": 0.068, "cells": 127, "mean_from_the_stack_with_no_layer": 0.308}, "r2SCAN": {"vacuum_step_hafnia_less_silica_eV": -2.051, "slab_gap_eV": 4.137, "highest_filled_state_shares": {"Si": 0.02, "O": 0.94, "Hf": 0.01, "Sc": 0.01, "Ga": 0.03}, "lowest_empty_state_shares": {"Si": 0.0, "O": 0.39, "Hf": 0.59, "Sc": 0.01, "Ga": 0.01}, "threshold_shift_V": 0.435, "largest_force_left_eV_per_angstrom": 0.073, "dopants": {"Ga": {"effective_coordination_number": 4.51, "oxygen_bond_angstrom": 1.895, "share_of_its_oxygens_on_Si": 0.31, "share_of_its_oxygens_on_Hf": 0.81}, "Sc": {"effective_coordination_number": 5.14, "oxygen_bond_angstrom": 2.081, "share_of_its_oxygens_on_Si": 0.18, "share_of_its_oxygens_on_Hf": 0.82}}, "Si_O_Si_bridges": 44, "oxygens_on_one_Si": 9, "O_O_bonds": 0}, "structure_from_the_learned_potentials": {"cell_angstrom": [10.5, 10.5, 28.0], "elements": "Si O Si O O O O O O Si O O O O Si Si O Si O Si O O O O Si O Si Si O O Si O O Si Si Si O O O Si O Si O O O Si Si Si Si O O O O O O O O O O O Si Si O O Si O O Si O O O O Hf O O O O O O O O O O O Hf Hf Hf O Hf O O O O O Hf Hf O O Hf O Hf O O O Hf O O O O Hf Hf O O Hf O O O O Hf Hf O O Hf Hf O O Hf O O Hf O O O Hf Hf O O O Hf O Hf O Hf O O O O O O Sc Ga Ga Ga O O O O Ga O Sc Ga Ga O O", "tags": "11101010110010101110000110000110000010011010110111100110111000100001110011112122211211121222111221212222121122212221211121121112211112211221222211111111111111111111", "positions_angstrom": [[5.008, 9.743, 11.361], [10.154, 0.961, 9.832], [1.309, 8.491, 10.671], [9.895, 1.526, 5.948], [7.579, 3.684, 10.013], [2.95, 8.216, 5.226], [3.937, 8.979, 12.249], [3.954, 6.67, 8.651], [8.032, 1.818, 11.419], [9.411, 1.022, 11.264], [7.539, 0.433, 5.18], [5.524, 9.154, 5.151], [1.289, 7.088, 11.482], [8.316, 4.594, 7.592], [7.831, 9.287, 11.204], [4.426, 3.384, 8.474], [4.669, 0.835, 11.34], [7.21, 4.631, 8.754], [1.912, 2.218, 10.228], [0.412, 2.685, 6.491], [1.203, 8.597, 7.137], [1.874, 0.763, 8.116], [1.94, 2.366, 6.075], [7.325, 6.14, 9.374], [8.096, 6.203, 10.809], [10.326, 4.081, 5.926], [7.068, 9.426, 5.621], [8.041, 10.284, 8.221], [0.317, 2.795, 8.12], [5.088, 8.978, 9.904], [1.338, 9.543, 13.609], [9.375, 7.399, 7.172], [2.1, 6.208, 6.72], [9.219, 7.242, 5.554], [4.06, 9.236, 5.881], [2.875, 1.327, 6.926], [10.5, 1.737, 12.234], [3.12, 4.274, 8.146], [8.546, 5.795, 5.229], [7.536, 3.41, 11.658], [6.484, 9.602, 12.018], [1.636, 7.568, 5.948], [8.135, 7.729, 11.28], [5.764, 4.244, 8.121], [8.019, 8.196, 18.598], [4.592, 2.432, 11.525], [8.265, 1.59, 6.057], [3.981, 8.318, 8.914], [0.772, 5.696, 10.809], [4.517, 3.091, 10.061], [7.672, 9.961, 9.734], [0.289, 7.352, 5.021], [3.415, 0.221, 5.882], [9.637, 5.658, 10.712], [2.595, 8.712, 9.698], [9.588, 9.929, 7.885], [7.152, 5.329, 11.841], [5.924, 3.168, 12.218], [9.096, 10.043, 11.862], [7.849, 1.303, 7.635], [10.303, 8.498, 7.935], [2.657, 5.803, 8.195], [1.439, 5.755, 9.306], [7.112, 9.356, 7.253], [8.732, 4.411, 6.048], [4.313, 8.902, 7.432], [8.168, 8.371, 5.02], [0.934, 1.668, 9.103], [1.247, 9.545, 11.953], [0.086, 8.358, 9.562], [4.19, 2.051, 7.571], [7.878, 3.098, 5.555], [1.987, 7.333, 15.947], [8.143, 2.876, 18.721], [0.76, 5.939, 19.413], [5.715, 7.158, 13.89], [0.8, 4.234, 22.979], [4.349, 6.187, 19.26], [4.302, 4.234, 22.979], [0.801, 9.483, 22.98], [9.553, 1.825, 20.97], [4.234, 0.656, 19.287], [1.275, 4.567, 11.867], [7.801, 9.482, 22.979], [5.72, 7.888, 15.763], [4.137, 10.12, 17.367], [6.234, 7.102, 18.883], [4.303, 9.483, 22.979], [2.442, 6.936, 18.897], [6.052, 9.8, 21.16], [6.05, 1.827, 20.97], [9.553, 9.8, 21.159], [6.251, 3.736, 17.374], [6.037, 0.714, 17.344], [2.618, 4.423, 14.093], [2.551, 8.332, 22.55], [4.298, 7.042, 22.917], [3.354, 2.87, 12.548], [9.552, 3.083, 22.552], [0.94, 3.232, 18.749], [4.302, 5.668, 21.449], [7.804, 4.233, 22.98], [7.804, 7.041, 22.92], [4.303, 1.793, 22.927], [0.803, 4.33, 17.07], [2.551, 4.552, 21.161], [0.863, 0.667, 19.335], [0.61, 7.45, 17.413], [9.552, 4.547, 21.157], [6.052, 3.082, 22.553], [9.552, 8.332, 22.551], [7.752, 0.552, 19.334], [0.802, 7.041, 22.924], [4.303, 0.421, 21.454], [2.546, 7.078, 20.966], [5.639, 8.75, 17.922], [0.802, 1.792, 22.925], [8.847, 1.275, 14.541], [4.461, 4.706, 16.863], [9.036, 10.082, 15.352], [2.554, 1.83, 20.972], [7.441, 9.004, 15.842], [9.737, 1.589, 18.593], [2.552, 3.084, 22.554], [1.331, 5.629, 15.13], [2.908, 8.5, 17.728], [2.551, 1.984, 18.895], [6.053, 4.55, 21.162], [6.053, 7.076, 20.968], [6.085, 2.101, 18.737], [7.748, 5.731, 19.275], [2.628, 0.981, 17.068], [1.021, 3.049, 14.037], [7.803, 0.418, 21.452], [0.801, 5.67, 21.45], [1.797, 0.436, 14.286], [3.879, 6.698, 15.815], [7.802, 1.791, 22.922], [0.803, 0.42, 21.453], [10.488, 9.09, 14.444], [7.804, 5.667, 21.45], [9.555, 7.075, 20.968], [6.052, 8.333, 22.55], [2.553, 9.804, 21.162], [0.113, 2.402, 16.572], [4.149, 3.178, 18.438], [8.504, 3.746, 12.974], [4.5, 9.403, 15.568], [2.52, 5.467, 17.52], [9.594, 6.882, 18.676], [7.423, 9.842, 17.905], [9.697, 2.625, 13.714], [1.552, 2.732, 11.903], [3.696, 5.78, 12.904], [2.302, 8.266, 14.134], [9.192, 0.095, 17.265], [4.666, 4.334, 14.865], [3.899, 7.575, 13.333], [6.069, 6.228, 17.038], [5.621, 5.202, 13.264], [7.865, 4.47, 17.874], [1.648, 1.765, 15.582], [9.441, 5.17, 17.251], [2.578, 3.461, 15.993]]}, "structure_after_r2SCAN": {"cell_angstrom": [10.5, 10.5, 28.0], "elements": "Si O Si O O O O O O Si O O O O Si Si O Si O Si O O O O Si O Si Si O O Si O O Si Si Si O O O Si O Si O O O Si Si Si Si O O O O O O O O O O O Si Si O O Si O O Si O O O O Hf O O O O O O O O O O O Hf Hf Hf O Hf O O O O O Hf Hf O O Hf O Hf O O O Hf O O O O Hf Hf O O Hf O O O O Hf Hf O O Hf Hf O O Hf O O Hf O O O Hf Hf O O O Hf O Hf O Hf O O O O O O Sc Ga Ga Ga O O O O Ga O Sc Ga Ga O O", "tags": "11101010110010101110000110000110000010011010110111100110111000100001110011112122211211121222111221212222121122212221211121121112211112211221222211111111111111111111", "positions_angstrom": [[5.053, 9.715, 11.347], [10.192, 0.937, 9.842], [1.34, 8.494, 10.597], [9.895, 1.526, 5.948], [7.623, 3.632, 9.937], [2.95, 8.216, 5.226], [3.99, 8.936, 12.228], [3.954, 6.67, 8.651], [8.092, 1.816, 11.404], [9.463, 1.016, 11.272], [7.539, 0.433, 5.18], [5.524, 9.154, 5.151], [1.311, 7.122, 11.463], [8.316, 4.594, 7.592], [7.863, 9.281, 11.196], [4.426, 3.384, 8.474], [4.725, 0.808, 11.314], [7.212, 4.626, 8.734], [1.931, 2.238, 10.211], [0.412, 2.685, 6.491], [1.203, 8.597, 7.137], [1.874, 0.763, 8.116], [1.94, 2.366, 6.075], [7.357, 6.143, 9.332], [8.166, 6.212, 10.741], [10.326, 4.081, 5.926], [7.068, 9.426, 5.621], [8.041, 10.284, 8.221], [0.317, 2.795, 8.12], [5.124, 8.956, 9.89], [1.462, 9.668, 13.404], [9.375, 7.399, 7.172], [2.1, 6.208, 6.72], [9.219, 7.242, 5.554], [4.06, 9.236, 5.881], [2.875, 1.327, 6.926], [10.553, 1.71, 12.254], [3.12, 4.274, 8.146], [8.546, 5.795, 5.229], [7.625, 3.417, 11.58], [6.524, 9.587, 12.02], [1.636, 7.568, 5.948], [8.192, 7.728, 11.244], [5.764, 4.244, 8.121], [8.343, 7.978, 18.274], [4.673, 2.405, 11.494], [8.265, 1.59, 6.057], [4.011, 8.305, 8.899], [0.821, 5.713, 10.803], [4.548, 3.074, 10.048], [7.696, 9.973, 9.742], [0.289, 7.352, 5.021], [3.415, 0.221, 5.882], [9.693, 5.657, 10.678], [2.616, 8.706, 9.633], [9.588, 9.929, 7.885], [7.225, 5.288, 11.715], [6.016, 3.138, 12.154], [9.098, 10.053, 11.908], [7.849, 1.303, 7.635], [10.303, 8.498, 7.935], [2.657, 5.803, 8.195], [1.452, 5.777, 9.297], [7.112, 9.356, 7.253], [8.732, 4.411, 6.048], [4.313, 8.902, 7.432], [8.168, 8.371, 5.02], [0.948, 1.673, 9.1], [1.307, 9.642, 11.77], [0.085, 8.342, 9.546], [4.19, 2.051, 7.571], [7.878, 3.098, 5.555], [2.141, 7.344, 15.704], [8.509, 2.678, 18.445], [1.169, 5.651, 19.011], [6.017, 7.082, 13.57], [1.169, 4.008, 22.646], [4.683, 5.974, 18.972], [4.671, 4.008, 22.646], [1.17, 9.257, 22.646], [9.922, 1.599, 20.637], [4.612, 0.467, 18.973], [1.354, 4.574, 11.837], [8.17, 9.256, 22.646], [5.995, 7.771, 15.405], [4.517, 10.01, 17.01], [6.536, 6.906, 18.54], [4.672, 9.257, 22.646], [2.796, 6.86, 18.583], [6.421, 9.574, 20.826], [6.419, 1.601, 20.637], [9.922, 9.574, 20.826], [6.629, 3.593, 17.108], [6.406, 0.588, 17.003], [2.768, 4.452, 13.945], [2.92, 8.106, 22.217], [4.667, 6.816, 22.584], [3.441, 2.863, 12.503], [9.922, 2.857, 22.219], [1.403, 3.075, 18.599], [4.671, 5.442, 21.116], [8.173, 4.007, 22.647], [8.173, 6.815, 22.587], [4.672, 1.567, 22.593], [1.199, 4.283, 17.043], [2.92, 4.326, 20.828], [1.22, 0.441, 18.996], [0.956, 7.463, 17.338], [9.922, 4.321, 20.824], [6.421, 2.856, 22.22], [9.922, 8.106, 22.217], [8.085, 0.331, 19.013], [1.171, 6.815, 22.59], [4.672, 0.195, 21.121], [2.915, 6.852, 20.632], [5.967, 8.621, 17.686], [1.172, 1.566, 22.592], [8.816, 1.574, 14.59], [4.775, 4.441, 16.693], [9.025, 10.229, 14.992], [2.923, 1.604, 20.638], [7.69, 8.872, 15.594], [10.071, 1.363, 18.266], [2.921, 2.858, 22.221], [1.484, 5.607, 15.006], [3.31, 8.371, 17.372], [2.893, 1.744, 18.586], [6.422, 4.324, 20.828], [6.422, 6.85, 20.634], [6.47, 1.902, 18.438], [8.06, 5.535, 18.948], [2.97, 0.827, 16.745], [1.151, 3.075, 13.96], [8.172, 0.192, 21.119], [1.17, 5.444, 21.116], [2.084, 0.525, 14.005], [4.008, 6.909, 15.147], [8.171, 1.565, 22.588], [1.172, 0.194, 21.12], [10.56, 9.398, 14.199], [8.173, 5.441, 21.117], [9.924, 6.849, 20.634], [6.421, 8.107, 22.216], [2.922, 9.578, 20.829], [0.403, 2.278, 16.492], [4.519, 2.962, 18.156], [8.641, 3.82, 12.829], [4.91, 9.393, 15.217], [2.961, 5.522, 17.121], [9.92, 6.735, 18.421], [7.746, 9.616, 17.579], [9.803, 2.749, 13.665], [1.613, 2.715, 11.897], [3.808, 5.753, 12.691], [2.253, 8.33, 13.956], [9.461, -0.06, 16.916], [4.81, 4.309, 14.693], [3.984, 7.521, 13.302], [6.157, 6.105, 16.692], [5.71, 5.175, 13.06], [8.27, 4.255, 17.58], [1.882, 1.725, 15.385], [9.806, 5.051, 17.011], [2.802, 3.383, 15.873]]}, "run_times": ["melt and quench of 2 cells with the learned potential PET-MAD, 64 runs (164 atoms): 2,055 to 5,384 s each on 4 vCPUs (AMD EPYC, Intel Xeon).", "r²SCAN relaxation, 128 runs (164 atoms): 103 to 858 s each on 16 vCPUs (AMD EPYC, Intel Xeon).", "HSE06 single point, 4 runs (164 atoms): 388 to 704 s each on 16 vCPUs (AMD EPYC, Intel Xeon)."]}